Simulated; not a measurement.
{"formula": "La2Ti2SiO9", "space_group": "C2/m", "property": "point defect", "of": {"defect": "Mg on La's site", "site": ["La", "4i", 0.1057, 0, 0.6947]}, "method": {"name": "HSE06 supercell at one k-point, with the atoms held where r²SCAN left them after a search in PBEsol, and corrected for its size", "program": "VASP 6.6.1, with our DFT code for the band gap and the permittivities, and pydefect 0.10.1 for the correction", "known_error": "Only two deep acceptors' levels were checked, which were 0.06 and 0.13 eV deeper than measured; it binds localised holes less deeply than our study in r²SCAN, by up to 2 eV in the widest gaps."}, "notes": ["Charges from +1 to −1 were calculated, in a supercell of 84 atoms whose images lie 9.6 Å apart. There, at one mean-value k-point, away from Γ, VASP relaxed eleven defect structures with PBEsol, and then, with r²SCAN, the best at each charge that the defect held. A relaxation stops, often at its first step in the second functional, once it is predicted to gain under 4 meV more in the first or 8 meV in the second, and that gain is counted. One that runs out of steps may have up to 50 meV left. The size correction (after Kumagai and Oba) uses a static permittivity of 26 to 40 by axis. Of two sites it is on the one that is lowest at a charge of −1, by 0.21 eV in PBEsol. Its other charges were started only there, and on another site its levels may differ.", "This Mg has no valence electron left to give once the defect's charge is −1, so at +1 the further holes are on the host's atoms. Only the nearest neighbours are listed, so longer bonds may be left out.", "The remaining notes are on the crystal's structure and ground state.", "In a wide-gap oxide of Ti, V, Nb, Ta, Mo or W, the gap in r²SCAN is typically 0 to 15% below the measured edge of absorption, by our tests."], "caution": "Some of these results are doubtful; see the notes after them.", "structure": {"cell": {"a": 17.025, "b": 5.744, "c": 7.66, "beta": 111.09}, "sites": [["La", "4i", 0.1057, 0, 0.6947], ["La", "4i", 0.2114, 0, 0.3042], ["Ti", "4g", 0, 0.2412, 0], ["Ti", "4i", 0.4187, 0, 0.5523], ["Si", "4i", 0.3382, 0, 0.0208], ["O", "4h", 0, 0.2783, 0.5], ["O", "4i", 0.0242, 0, 0.1779], ["O", "4i", 0.2451, 0, 0.8695], ["O", "4i", 0.3463, 0, 0.2368], ["O", "4i", 0.4726, 0, 0.814], ["O", "8j", 0.1169, 0.2576, 0.0126], ["O", "8j", 0.1605, 0.2604, 0.4819]], "relaxed_in": "r²SCAN", "starting_structure": "a measured one from the Crystallography Open Database"}, "values": {"host_band_gap_eV": 4.25, "stable_charges": [1, 0, -1], "further_charges_may_be_stable": true, "transition_levels": [{"charges": "+1/0", "above_valence_band_eV": 0.61, "below_conduction_band_eV": 3.64}, {"charges": "0/-1", "above_valence_band_eV": 0.68, "below_conduction_band_eV": 3.57}]}, "ground_state": {"method": "r²SCAN", "program": "our DFT code", "energy_above_hull_meV_per_atom": 0, "magnetic_order": "none"}, "notes_on_the_results": {"notes": ["VASP then ran HSE06 on four of the defect's structures and on the perfect cell, with the atoms held. Those are the states that were stable in r²SCAN or might become so, and the hybrid hasn't tested any other charge. The valence-band top is the perfect cell's highest level, moved by r²SCAN's step from its k-point to the true top, and the gap of 4.3 eV is HSE06's by our DFT code.", "As the Fermi level rises through the gap, the defect's charge goes from +1 to 0, then −1. (+1/0) lies 0.61 eV above the valence-band top and 3.64 eV below the conduction-band bottom. (0/−1) lies 0.68 eV above the valence-band top and 3.57 eV below the conduction-band bottom.", "Counting from the valence-band top, the study from r²SCAN's energies, in the same gap, has (0/−1) at 1.18 eV. That study's energy at a charge of 0 isn't plain r²SCAN's, whose self-interaction tends to spread a carrier. The trapped hole's energy is taken from its orbital, as calculated in the same structure without that carrier.", "At a charge of −1, it has 5 O at 1.99 to 2.45 Å, where La had 6 O at 2.27 to 2.72 Å (of which 1 O is now 3.50 Å away), and lies 0.8 Å off the site. At a charge of 0, with one unpaired electron and 68% of the atoms' spin on one O, it has 5 O at 2.07 to 2.21 Å, where La had 6 O at 2.27 to 2.72 Å (of which 1 O is now 3.40 Å away), and lies 0.9 Å off the site. At a charge of +1, it has 5 O at 2.01 to 2.18 Å, where La had 6 O at 2.27 to 2.72 Å (of which 2 O are now 3.62 to 4.03 Å away), and lies 1.5 Å off the site, and one O atom has moved 1.2 Å away from the defect's site, and two O have formed a bond of 1.53 Å.", "At a charge of +1, HSE06 leaves a force of 0.8 eV/Å, net of any in the perfect cell, on an atom, so that state might gain up to some tenths of an eV by relaxing. With self-interaction taken out, the study in r²SCAN traps a hole 1.18 eV from the valence-band top, at a charge of 0. Methods can differ by half an eV or more on such a carrier, even on one structure.", "No starting structure put a second hole into the first one's distortion, so a state with two may lie lower than any here, which would deepen its level or add one.", "The charge 0 is stable by only 0.04 eV, which is within this method's error, so it may not be stable at all. In the study in r²SCAN, the last hole at a charge of +1 is bound hardly more deeply, if at all, than one that traps itself in the perfect crystal, which gains 0.75 eV with its self-interaction avoided. So it may belong or pass to the host, and that charge may not be stable. In such a compound of Ti, HSE06's gap may be too wide as well as too narrow, and the levels' depths err with it."]}, "run_times": {"this_property": ["Our DFT code, r²SCAN single point (28 atoms, 36 k-points): 7 s on 16 vCPUs (AMD EPYC).", "Our DFT code, HSE06 single point with band energies (28 atoms, 16 k-points, bands at 2 k-points): 2.2 min on 16 vCPUs (AMD EPYC).", "Our DFT code, r²SCAN single point with band energies (28 atoms, 60 k-points, bands at 4 k-points): 20 s on 4 vCPUs (AMD EPYC 9R45).", "Our DFT code, r²SCAN DFPT Γ-point phonons, permittivity and Born charges with their ground state (28 atoms, 36 k-points, further k-points of its own for the field's response): 93 s on 16 vCPUs (AMD EPYC).", "pydefect, finite-size charge corrections, 22 runs: 2 to 4 s each on 4 vCPUs, summing to 55 s.", "Its runs, timed or not, include those on the perfect crystal, and the semilocal search for the defect's structures."]}}